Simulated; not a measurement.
{"fragment": "W((CH3)3CN)2(N(CH3)2)", "formula": "WC10H24N3", "face": "W(110)", "about": "Part of a network of reactions for the thermal atomic layer deposition of W on itself. The slab was cut from the crystal at rev-vdW-DF2's lattice (a = 3.172 Å), and is 6.7 Å thick, with its lowest 50% of atoms held. In rev-vdW-DF2's tests of this slab with Cl, CO and an adatom, a finer k-mesh than the energies' moved an energy of adsorption by up to 0.04 eV (2.1%), a wider cell (where the site was the same) by 0.010 eV (0.5%), and more held layers by 0.02 eV (0.8%), where the percentages are of those energies' mean size.", "method": "Plane-wave PAW DFT. rev-vdW-DF2 made the structures and vibrations, from starts that learned potentials proposed, and r²SCAN+rVV10, optB88-vdW and RPBE are single points on those structures. optB88-vdW is close kin to rev-vdW-DF2, so their agreement shows little, and RPBE has no dispersion, so it binds large fragments too weakly. A star marks what is adsorbed. Each fragment is alone in its cell on a clean face, where a film that grows is crowded and rough. Energies are electronic, with no zero-point energy unless they say so. The slab is W100, with its lowest 50 atoms held, in a cell of 1.78 nm² by 27.5 Å, with a dipole correction. Its k-mesh is 2×2 shifted for structures and 3×3 shifted for energies, which are extrapolated from a Gaussian smearing of 0.2 eV. Each energy had a search for lower electronic states. rev-vdW-DF2's also tested for a magnet, and the other methods have spin only where it found one. Free molecules and solids were relaxed in rev-vdW-DF2 too, in cells and meshes of their own, and each method has one cutoff for them and the slab. Atoms count as bonded within 1.22 times the sum of their covalent radii plus 0.1 Å, and hollows of different stacking aren't told apart. Wavenumbers are with the slab held still, so by the reduced mass the stretch of a bond to one of its atoms is too low, by up to about half where that atom is much the lighter.", "search": "The learned potential PET-MAD relaxed 112 starts, which were made by docking it at random sites. It then tried 96 changes to the lowest. Another learned potential relaxed 144 more starts. DFT relaxed 4 of the proposed structures.", "known_errors": ["Against 9 binding energies of H, O and small molecules on Ru, Rh and Ir, derived from measurements, the mean absolute error was 0.33 eV (29% of the mean size) in rev-vdW-DF2, 0.49 (43%) in r²SCAN+rVV10, 0.33 (29%) in optB88-vdW and 0.29 (25%) in RPBE. In rev-vdW-DF2, all of them were too strong. RPBE's error is mostly that of NH₃ and two alkanes, which it binds too weakly or not at all. In rev-vdW-DF2, 7 differences between them of over 0.2 eV (0.61 on average) were 25% off, and 100% had the right sign. So rev-vdW-DF2 missed our pass mark (0.2 eV and 25%, with differences under 50% off and 85% right in sign). Trends between faces are barely tested. No measured case had a halogen, a precursor or a large ligand, or was on Mo or a compound.", "In all 26 whole reactions that were checked against tabulated enthalpies (of metal halides, carbonyls and RuO₄), all four methods put the way from the gaseous precursor to the film too far uphill, by a mean 1.6 to 1.9 eV a molecule (47% to 57% of the mean size). Their spread doesn't show this error, and how it's shared among the steps is unknown.", "A random 75 early fragments were searched again, about three times as hard and from another seed. In rev-vdW-DF2 that found a state over 0.1 eV lower (3% of a mean formation energy) in 6 of them, by at most 0.8 eV. The larger ones among them had had about 50 to 65 starts on PET-MAD, where later ones have 112."], "formation_energy_eV": {"reaction": "W(solid) + 10 CH4(g) + 3 NH3(g) → W((CH3)3CN)2(N(CH3)2)* + 12.5 H2(g)", "rev-vdW-DF2": 4.07, "r²SCAN+rVV10": 4.73, "optB88-vdW": 3.75, "RPBE": 8.81, "range": "5.06 eV, 95% of their mean size (0.98 eV without RPBE)", "signs": "agree"}, "in_rev-vdW-DF2": {"bonded": "W to 4 W; C to 1 W; H to 1 W; N to 2 W; N to 1 W", "bonds_to_the_slab_Å": {"W1–W(s)": [2.54, 2.95, 2.97, 3.17], "C11–W(s)": [2.66], "H12–W(s)": [2.16], "N15–W(s)": [2.21, 2.26], "N34–W(s)": [2.23]}, "own_bonds_Å": {"C2–C6": 1.53, "C6–C7": 1.54, "C6–C11": 1.52, "W1–N15": 1.99, "C6–N15": 1.51, "C16–C20": 1.54, "C20–C21": 1.54, "C20–C25": 1.54, "W1–N29": 1.78, "C20–N29": 1.44, "W1–N34": 2.12, "C30–N34": 1.48, "N34–C35": 1.48}, "bader_charge_e": -0.77, "bader_charges_e": {"W1": 1.46, "C2": 0.01, "C6": 0.32, "C7": -0.0, "C11": -0.09, "N15": -1.26, "C16": 0.02, "C20": 0.4, "C21": 0.03, "C25": 0.02, "N29": -1.11, "C30": 0.29, "N34": -1.13, "C35": 0.29}, "work_function_eV": {"clean": 5.04, "with_it": 4.01}, "d_band_centre_of_the_bonded_atoms_when_clean_eV": 0.01, "largest_move_of_a_slab_atom_Å": 0.17, "wavenumbers_cm-1": "41 50 54 66 77 89 96 110 133 145 169 170 177 185 206 218 224 236 262 269 271 273 280 281 296 308 322 345 350 354 377 387 462 485 495 503 507 527 561 606 767 787 868 885 891 894 895 905 923 925 978 989 1000 1007 1008 1058 1090 1112 1125 1132 1182 1183 1190 1193 1210 1222 1275 1320 1334 1336 1358 1362 1364 1381 1389 1396 1405 1408 1414 1416 1422 1424 1427 1434 1434 1439 1442 1447 1453 1480 2557 2843 2851 2860 2868 2914 2921 2922 2922 2927 2942 2971 2986 2987 2988 2989 2992 3001 3007 3008 3013 3015 3020 3022", "poses_and_their_eV_above_it_on_the_structures_mesh": [["W to 4 W; C to 1 W; H to 1 W; N to 2 W; N to 1 W", 0.0], ["W to 4 W; C to 1 W; N to 2 W; N to 1 W", 0.0], ["W to 4 W; N to 1 W; H to 1 W; N to 2 W", 0.1], ["W to 3 W; N to 1 W (×2)", 0.24]], "structure_Å": "W1 0.00 0.00 2.20; C2 3.28 -0.73 3.64; H3 3.92 -0.58 4.53; H4 3.86 -1.30 2.90; H5 2.41 -1.34 3.93; C6 2.83 0.61 3.07; C7 2.07 1.41 4.14; H8 2.73 1.60 5.00; H9 1.19 0.86 4.50; H10 1.75 2.39 3.74; C11 4.04 1.44 2.66; H12 4.71 0.86 1.97; H13 3.72 2.42 2.25; H14 4.71 1.67 3.51; N15 1.93 0.36 1.88; C16 -2.12 -2.73 4.07; H17 -2.38 -2.87 3.01; H18 -2.72 -1.90 4.47; H19 -2.37 -3.65 4.61; C20 -0.61 -2.42 4.20; C21 -0.25 -2.15 5.67; H22 -0.82 -1.29 6.05; H23 -0.50 -3.03 6.29; H24 0.82 -1.94 5.78; C25 0.21 -3.60 3.66; H26 0.00 -4.52 4.24; H27 -0.07 -3.81 2.61; H28 1.29 -3.39 3.70; N29 -0.29 -1.24 3.43; C30 -2.76 0.94 3.02; H31 -3.03 -0.04 2.60; H32 -2.61 0.82 4.11; H33 -3.60 1.65 2.85; N34 -1.52 1.46 2.38; C35 -1.16 2.69 3.13; H36 -1.05 2.47 4.21; H37 -1.95 3.45 3.00; H38 -0.22 3.10 2.74; W(s) -0.58 -1.11 -0.01; W(s) -1.45 1.56 0.16; W(s) 2.22 -0.99 0.16; W(s) 1.33 1.59 0.08; W(s) 4.13 1.58 0.01"}, "run_times": ["a search for a fragment's poses with the learned potential PET-MAD (138 atoms): 1,159 s on 16 vCPUs (Intel Xeon).", "relaxations with a learned potential, and not DFT (138 atoms): 27 s on one shared H100.", "rev-vdW-DF2 relaxation of a slab, 5 runs (100 to 138 atoms): 89 to 2,697 s each on 16 vCPUs (AMD EPYC, Intel Xeon).", "rev-vdW-DF2 single point on a slab, with a search for lower electronic states, 2 runs (100 atoms): 181 to 1,308 s each on 16 vCPUs (AMD EPYC, Intel Xeon).", "r²SCAN+rVV10 single point on a slab, with a search for lower electronic states, 2 runs (100 to 138 atoms): 386 to 1,417 s each on 16 vCPUs (AMD EPYC, Intel Xeon).", "optB88-vdW single point on a slab, with a search for lower electronic states, 2 runs (100 to 138 atoms): 142 to 369 s each on 16 vCPUs (AMD EPYC, Intel Xeon).", "RPBE single point on a slab, with a search for lower electronic states, 2 runs (100 to 138 atoms): 161 to 206 s each on 16 vCPUs (Intel Xeon).", "a run of the DFT code that needed more memory (138 atoms): 335 s on 16 vCPUs (AMD EPYC).", "rev-vdW-DF2 single point on a slab, with a search for lower electronic states (138 atoms): 978 s on 32 vCPUs (Intel Xeon).", "rev-vdW-DF2 force constants of an adsorbate by finite differences in the DFT code, 7 runs (138 atoms): 1,443 to 5,393 s each on 16 vCPUs (AMD EPYC, Intel Xeon)."]}